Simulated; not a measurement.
{"formula": "Sr2MgIr3Ga4", "space_group": "P-4m2", "property": "optical response and colour of a metal", "method": {"name": "r²SCAN", "program": "dft", "known_error": "In our tests on 21 metals, its reflectance near 633 nm missed the measured one by 4 percentage points in the median, but by 19 to 28 in copper, TiN and AuAl₂, and in an earlier test by 38 in VN."}, "notes": ["The spectrum is that of independent particles, without local fields or spin–orbit coupling. The free electrons' damping isn't calculated, but taken as 0.1 eV. The transitions between bands are smeared by 0.1 eV, and their lifetimes, which would smooth peaks and dips, are left out.", "A reflectance is a flat surface's at normal incidence, and the colour is that of its mirror reflection in daylight. They and ε are means over polarisations. The film is free-standing and has that mean ε, and the sunlight is AM1.5G. The sphere is far smaller than the wavelength, and a value for a range is a mean over photon energy.", "The lowest plasmon is taken as the first energy at which ε₁ rises through zero with an ε₂ under 2, or under 5 if that zero is sharp. The strongest peak of energy loss can lie far higher. Over 8 eV ε₁ often grazes zero, so the plasmon can be many eV wide, and another zero could have counted. Its energy hasn't been tested against measurement."], "values": {"unscreened_plasma_energy_of_free_electrons_eV": 3.76, "least_unscreened_plasma_energy_over_polarisations_eV": 2.73, "polarisation_of_plasmon_and_onset": "across c", "lowest_plasmon_eV": 13.53, "interband_onset_eV": null, "reflectance_percent": {"450 nm": 57, "550 nm": 57, "633 nm": 59, "650 nm": 59}, "permittivity_at_633_nm": {"ε1": -5.9, "ε2": 17}, "interband_ε2": {"0.5 eV": 95, "0.75 eV": 61, "1 eV": 36, "1.25 eV": 25, "1.5 eV": 24, "2 eV": 17, "3 eV": 9.5, "5 eV": 4.7}, "plasmonic_quality_−ε1/ε2_at_633_nm": 0.34, "colour_CIELAB": {"L*": 80, "a*": 2, "b*": 1, "C*": 2}, "sunlight_absorbed_by_an_opaque_piece_percent": 36, "daylight_through_a_10_nm_film_percent": 27, "width_of_hyperbolic_range_eV": 0.0, "absorption_of_a_small_sphere_in_water_um2_per_um3": {"400 to 700 nm": 20, "700 to 1350 nm": 5.4}, "mean_interband_ε2_from_800_to_2500_nm": 44}, "structure": {"cell": {"a": 4.293, "c": 10.73}, "sites": [["Sr", "2g", 0, 0.5, 0.2602], ["Mg", "1a", 0, 0, 0], ["Ir", "1b", 0.5, 0.5, 0], ["Ir", "2g", 0, 0.5, 0.6252], ["Ga", "1c", 0.5, 0.5, 0.5], ["Ga", "1d", 0, 0, 0.5], ["Ga", "2g", 0, 0.5, 0.8603]], "relaxed_in": "r²SCAN", "starting_structure": "a calculated one from the Alexandria database"}, "ground_state": {"method": "r²SCAN", "program": "dft", "energy_above_hull_meV_per_atom": 82, "magnetic_order": "none"}, "notes_on_the_results": {"notes": ["The free electrons' plasma energy is 3.76 eV (4.2 across c and 2.7 along c). The plasmon is given for light polarised across c, where the crystal conducts best. That polarisation's ε₁ first rises through zero at 4.54 eV, but with an ε₂ of 5.0 that is too damped to count as a plasmon. The lowest zero that is sharp, or has little loss, is the plasmon at 13.53 eV. By axis, the lowest plasmons are: none under 8 eV (a zero at 4.54 eV is too damped) across c and 5.54 eV (a zero at 0.19 eV is too damped) along c.", "For light polarised across c, the ε₂ of the transitions between bands is already over 1 at 0.3 eV, the lowest energy that is looked at, so no onset is given. A clear window, in which it stays under 1 just above the plasmon, is looked for only where the plasmon lies under 5 eV.", "At 633 nm, depending on the polarisation, it reflects 58% across c and 61% along c, a contrast of 3 points.", "The absorption of a small sphere of it in water has no strong, clear peak between 0.5 and 5 eV, but rises to 87 μm² per μm³ by 5 eV. The sphere's plasmon needs ε₁ near −3.5 and a small ε₂.", "From 4.55 eV to 4.90 eV, ε₁ is negative for one polarisation and positive for another, and that is the widest of several such stretches. But to count as hyperbolic it has to be larger in size than ε₂ in both, and no such range is 0.05 eV wide. Within that stretch it comes nearest at 4.64 eV, where ε is 0.07 + 5.1i across c and −1.8 + 5.5i along c."]}, "run_times": {"this_property": ["r²SCAN single point with independent-particle optics (10 atoms, 294 k-points, 147-point k-mesh for the optics, 154 bands, k·p interpolation between the k-points): 2.1 min on 4 vCPUs (Intel Xeon)."]}}